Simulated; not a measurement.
{"fragment": "CO", "formula": "CO", "covered_by": "Si*, 16 in the cell, or 15.3 a nm²", "face": "δ-Ni₂Si(100)", "about": "Part of a network of reactions for the thermal atomic layer deposition of Ni2Si on itself. The slab was cut from the crystal at rev-vdW-DF2's lattice (a = 5.016, b = 3.715, c = 7.040 Å), and is 6.9 Å thick, with its lowest 44% of atoms held and Ni outermost. In rev-vdW-DF2 it had the lowest surface energy, by only 1 to 3%, of 57 endings of 9 low-index faces that aren't polar, each in its smallest cell, at chemical potentials midway between those of the film's equilibria with its two neighbouring solids. In rev-vdW-DF2's tests of this slab with Cl, CO and an adatom, a finer k-mesh than the energies' moved an energy of adsorption by up to 0.007 eV (0.5%), a wider cell (where the site was the same) by 0.009 eV (0.7%), and more held layers by 0.07 eV (5.0%), where the percentages are of those energies' mean size. The film is taken to be this form of the crystal, though it may grow in another, or be amorphous.", "method": "Plane-wave PAW DFT in our DFT code. rev-vdW-DF2 made the structures and vibrations, from starts that learned potentials proposed, and r²SCAN+rVV10, optB88-vdW and RPBE are single points on those structures. optB88-vdW is close kin to rev-vdW-DF2, so their agreement shows little. RPBE has no dispersion, so it binds large fragments too weakly, to the slab and to each other. A star marks what is adsorbed. Energies are electronic, with no zero-point energy unless they say so. PET-MAD ran with D3 dispersion. The slab is Ni48Si24, with its lowest 32 atoms held, in a cell of 1.05 nm² by 25 Å, with a dipole correction. Its k-mesh is 2×2 shifted for structures and 3×3 for energies, which are extrapolated from a Gaussian smearing of 0.2 eV. Each energy had a search for lower electronic states. rev-vdW-DF2's also tested for a magnet, and the other methods have spin only where it found one. In a bond or a structure the slab's atoms are marked (s) and the layer's (l), and z is from the slab's highest atom under the layer alone. Atoms count as bonded within 1.22 times the sum of their covalent radii plus 0.1 Å, and hollows of different stacking aren't told apart. Wavenumbers are with the slab held still, so by the reduced mass the stretch of a bond to one of its atoms is too low, by up to about half where that atom is much the lighter. The layer is held still too, so the stretch of a heavy atom's bond to one of its light atoms can be several times too low. The layer serves as the surface. Its atoms stay near their places in the lowest arrangement found in which all touch the slab, and none of the slab's moves by over about 1.8 Å. Each energy is taken against that layer alone. Whatever the equation names is added to the whole layer. Whether such a layer would form, or last at a process's temperature, isn't tested here.", "the_layer_alone_in_rev-vdW-DF2": {"copies_by_their_bonds": {"Si to 3 Ni and 2 Si": 5, "Si to 1 Ni": 4, "Si to 2 Ni": 3, "Si to 2 Ni and 1 Si": 2, "Si to 3 Ni and 3 Si": 1, "Si to 3 Ni": 1}, "contacts_of_bonding_length_between_copies": {"Si–Si": 23}}, "known_errors": ["Against 9 binding energies of H, O and small molecules on Ru, Rh and Ir, derived from measurements, the mean absolute error was 0.33 eV (29% of the mean size) in rev-vdW-DF2, 0.49 (43%) in r²SCAN+rVV10, 0.33 (29%) in optB88-vdW and 0.29 (25%) in RPBE. In rev-vdW-DF2, all of them were too strong. RPBE's error is mostly that of NH₃ and two alkanes, which it binds too weakly or not at all. In rev-vdW-DF2, 7 differences between them of over 0.2 eV (0.61 on average) were 25% off, and 100% had the right sign. So rev-vdW-DF2 missed our pass mark (0.2 eV and 25%, with differences under 50% off and 85% right in sign). Trends between faces are barely tested. No measured case had a halogen, a precursor or a large ligand, or was on Mo or a compound.", "That check is of clean faces. Among spectators only two values were checked, water's binding among O on Ru and CO's barrier to burning among O on Rh (with 0.44 of a layer, against the measured 0.5), and the mean absolute error was 0.18 eV (20% of the mean size) in rev-vdW-DF2, 0.33 (37%) in r²SCAN+rVV10, 0.18 (21%) in optB88-vdW and 0.27 (30%) in RPBE. These are too few for a pass.", "A lower arrangement may exist. A fragment that is no step's reactant has seldom had such a start.", "Of 161 random states and tops on covered faces, a search twice as long from another seed found one lower by over 0.1 eV for 29 (18%), by 1.12 eV at most, and only a higher one for 25. It found one for 1 of the 2 that had none.", "In 14 random cases with no spin in the narrower cells, VASP's r²SCAN+rVV10 gave the saddles' heights over their two ends within 0.008 eV of this program's on average (1.0% of their mean size), and 0.04 eV at worst."], "search": "The learned potential PET-MAD relaxed 40 starts, and then 16 changes to the lowest. Another learned potential relaxed the lowest again, with more starts. DFT relaxed 5 of the proposed structures.", "reaction": "CO(g) → CO*", "its_energy_eV": {"covered": {"rev-vdW-DF2": -0.7, "r²SCAN+rVV10": -0.65, "optB88-vdW": -0.72, "RPBE": 0.03, "range": "0.75 eV, 143% of their mean size (0.07 eV without RPBE)", "signs": "too near zero to tell"}, "clean": {"rev-vdW-DF2": -1.84, "r²SCAN+rVV10": -2.01, "optB88-vdW": -1.78, "RPBE": -1.5}}, "rise_from_the_clean_face_eV": {"rev-vdW-DF2": 1.14, "r²SCAN+rVV10": 1.36, "optB88-vdW": 1.06, "RPBE": 1.53, "range": "0.47 eV, 37% of their mean size (0.30 eV without RPBE)", "signs": "agree"}, "in_rev-vdW-DF2": {"bonded": "C to 2 Si; O to 1 Si", "bonded_on_the_clean_face": "C to 1 Ni", "bonds_to_the_slab_Å": {"C1–Si(l)": [1.84, 1.87], "O2–Si(l)": [1.75]}, "own_bonds_Å": {"C1–O2": 1.34}, "bader_charge_e": -2.07, "bader_charges_e": {"C1": -0.77, "O2": -1.29}, "work_function_eV": {"the_layer_alone": 4.84, "with_it": 4.96}, "structure_Å": "C1 0.00 0.00 1.98; O2 -1.06 0.36 2.71; Si(l) 0.57 1.06 0.55; Si(l) 0.59 -1.72 1.74; Si(l) -2.39 0.98 1.76"}, "notes_on_the_results": {"doubts": ["CO* moves an atom of the slab or the layer by 0.9 Å, so it doesn't simply lie on the face as that was cut."]}, "run_times": ["a search for a fragment's layers with the learned potential PET-MAD (97 atoms): 3,870 s on 16 vCPUs (AMD EPYC).", "anneals by molecular dynamics, and relaxations with a learned potential, and not DFT (88 atoms): 92 s on one shared H100.", "relaxations with a learned potential, and not DFT, 2 runs (88 to 90 atoms): 1 to 7 s each on one shared H100.", "rev-vdW-DF2 relaxation of a slab in our DFT code, 10 runs (88 to 90 atoms): 44 to 196 s each on 16 vCPUs (AMD EPYC, Intel Xeon).", "rev-vdW-DF2 single point on a slab in our DFT code, with a search for lower electronic states, 4 runs (88 to 90 atoms): 24 to 1,283 s each on 16 vCPUs (AMD EPYC, Intel Xeon).", "a search for a fragment's poses with the learned potential PET-MAD (90 atoms): 193 s on 16 vCPUs (Intel Xeon).", "r²SCAN+rVV10 single point on a slab in our DFT code, with a search for lower electronic states, 2 runs (88 to 90 atoms): 180 to 222 s each on 16 vCPUs (AMD EPYC, Intel Xeon).", "optB88-vdW single point on a slab in our DFT code, with a search for lower electronic states, 2 runs (88 to 90 atoms): 46 to 133 s each on 16 vCPUs (AMD EPYC, Intel Xeon).", "RPBE single point on a slab in our DFT code, with a search for lower electronic states, 2 runs (88 to 90 atoms): 42 to 48 s each on 16 vCPUs (AMD EPYC).", "rev-vdW-DF2 force constants of an adsorbate by finite differences in our DFT code (90 atoms): 162 s on 16 vCPUs (AMD EPYC)."]}